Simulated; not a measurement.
{"formula": "CuBeAsO4", "space_group": "I-4", "property": "spin–orbit splittings at the band edges", "method": {"name": "r²SCAN with spin–orbit coupling", "program": "dft", "known_error": "In our tests on 11 semiconductors with no atom heavier than tellurium, r²SCAN's split-off energies were typically 5% under the measured ones (in Carrier and Wei, arXiv:cond-mat/0403409), while its gaps are usually too narrow, and its spin splittings have had only one test against measurement (Sakano et al., arXiv:1205.3005)."}, "notes": ["The bands, and so the gap, were made self-consistent with spin–orbit coupling, with no atom moved.", "Coordinates of k are in the reciprocal axes of the conventional cell.", "The remaining notes are on the crystal's structure and ground state.", "r²SCAN binds monovalent Cu in oxides too weakly against divalent Cu and the metal, by about 0.1 eV for each Cu atom in our test against measurement. So it makes Cu₂O unstable against CuO and Cu, though the real one is stable.", "r²SCAN puts Cu's and Ag's filled d levels too high, so such a compound's gap is typically 0.8 to 1.5 eV too narrow, and can close."], "caution": "Some of these results are doubtful; see the notes after them.", "values": {"r²SCAN_gap_without_the_coupling_eV": 0.55, "r²SCAN_gap_with_the_coupling_eV": 0.51, "valence_top_at": "near k = (0.04, 0.67, 0.01)", "conduction_bottom_at": "Γ", "valence_spin_splitting_meV": 37, "conduction_spin_splitting_meV": 0, "conduction_spin_splitting_coefficient_α_eV_Å": 0.05}, "structure": {"cell": {"a": 4.578, "c": 7.444}, "sites": [["Cu", "2a", 0, 0, 0], ["Be", "2c", 0, 0.5, 0.25], ["As", "2b", 0, 0, 0.5], ["O", "8g", 0.1673, 0.2592, 0.3737]], "relaxed_in": "r²SCAN", "starting_structure": "a calculated one from the Alexandria database"}, "ground_state": {"method": "r²SCAN", "program": "dft", "energy_above_hull_meV_per_atom": 51, "magnetic_order": "none"}, "notes_on_the_results": {"notes": ["r²SCAN's gap with the coupling, 0.51 eV, is well under HSE06's with spin–orbit coupling, 2.20, which can make the spin splittings many times too large.", "Without the coupling, neither edge is a threefold level that lies clear of the other bands, so no split-off energy is given.", "Spins at the valence edge: the band's two branches lie 37 meV apart. The edge is a valley away from the k-points at which time reversal makes them meet, so it has no linear coefficient. Of such points the band comes nearest to the edge at the zone-boundary point k = (0.5, 0, 0.5), 59 meV lower, near which its branches part by 2αk, with α of 0.06 eV Å roughly along [1 1 −3], under 0.05 roughly along [1 −1 0], and next to nothing at right angles to both.", "Spins at the conduction edge: the band's two branches lie within 1 meV of each other. Near Γ they part by 2αk, with a linear coefficient α of 0.05 eV Å across [0 0 1] and next to nothing along it. The spins turn the opposite way to k as k goes round the point, in Dresselhaus's pattern. Their component along any one axis makes up at most 50% of their squared length, with each direction of k weighted by its splitting squared. Rashba's pattern makes up 0% of the spins' squared length, with the same weights."]}, "run_times": {"this_property": ["r²SCAN+SOC single point with band energies (7 atoms, 6×6×6 k-mesh, with a search for the band edges over many further k-points): 8 s on 16 vCPUs (Intel Xeon)."]}}